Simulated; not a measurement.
{"material": "amorphous Ni₈₂B₆P₆Si₆", "nominal_atomic_percent": {"B": 6.0, "Ni": 82.0, "P": 6.0, "Si": 6.0}, "how_its_cells_were_made": "The learned potential PET-MAD-S 1.6 cooled 6 melts of about 100 atoms (starting temperature 2400 to 2600 K) at 67 to 71 K/ps, with its pressure corrected to DFT's, to 45% of their starting temperature, and then to 300 K in a few ps. VASP, in r²SCAN at one k-point, with collinear spin from a ferromagnetic start, then relaxed each glass's atoms and volume at 0 K. So fast a quench leaves more disorder than a real glass has, and the composition may really crystallise or unmix.", "cell": "Number 6 of 6. One cell's values scatter about the glass's.", "atoms_in_the_cell": {"B": 6, "Ni": 82, "P": 6, "Si": 6}, "structure": {"method": "A learned potential's quench, relaxed in r²SCAN by VASP.", "cubic_cell_side_angstrom": 10.129, "positions_angstrom": {"B": [[6.11, 2.67, 8.46], [5.0, 9.47, 9.22], [6.3, 6.75, 0.6], [1.3, 9.21, 0.64], [1.19, 3.0, 4.12], [8.69, 5.81, 7.45]], "Ni": [[9.38, 9.78, 0.43], [0.27, 3.58, 10.0], [2.94, 3.97, 4.29], [5.84, 6.82, 4.47], [5.44, 6.96, 7.02], [5.75, 8.94, 5.64], [4.11, 3.56, 2.27], [1.17, 3.62, 5.99], [3.89, 8.87, 7.71], [4.91, 9.28, 1.05], [3.99, 5.48, 10.1], [5.42, 5.48, 2.01], [0.3, 5.49, 1.51], [9.57, 3.19, 7.68], [7.51, 4.24, 8.0], [2.72, 4.33, 7.82], [7.58, 2.0, 7.08], [2.73, 8.04, 9.91], [0.96, 5.21, 3.83], [1.84, 9.05, 6.34], [5.21, 4.8, 8.23], [3.37, 0.49, 9.65], [5.3, 0.78, 7.31], [2.81, 1.68, 3.48], [6.79, 2.92, 2.29], [7.78, 8.61, 4.19], [6.28, 7.81, 2.35], [9.9, 0.83, 7.16], [1.48, 1.28, 5.54], [5.91, 0.99, 9.68], [1.59, 2.22, 8.27], [7.75, 2.59, 9.76], [3.69, 7.62, 5.65], [9.2, 5.56, 9.41], [1.63, 7.66, 4.3], [0.38, 1.32, 3.38], [4.29, 5.16, 5.99], [6.8, 5.24, 6.0], [5.04, 7.48, 9.4], [7.31, 3.13, 4.77], [9.96, 9.56, 4.9], [3.4, 2.58, 6.15], [3.29, 6.54, 7.91], [2.07, 5.87, 5.88], [9.13, 1.93, 1.55], [8.16, 0.99, 3.8], [3.85, 0.23, 5.26], [8.06, 0.33, 8.76], [6.44, 8.89, 7.98], [5.25, 3.18, 0.23], [7.25, 0.53, 1.49], [7.11, 6.54, 8.69], [4.05, 8.55, 3.5], [4.11, 2.53, 8.43], [1.14, 1.17, 0.66], [1.13, 7.45, 8.06], [9.35, 3.46, 3.46], [3.59, 6.17, 3.71], [0.36, 9.24, 2.47], [1.16, 9.75, 8.78], [1.32, 3.24, 2.14], [8.88, 8.08, 8.7], [4.99, 1.34, 1.85], [0.29, 7.53, 0.29], [9.1, 4.66, 5.71], [2.69, 3.51, 10.12], [1.9, 7.47, 2.03], [8.19, 6.69, 1.18], [2.58, 5.26, 1.81], [7.07, 8.64, 0.12], [5.62, 3.17, 6.51], [7.51, 5.15, 3.21], [7.92, 9.86, 6.32], [4.98, 2.29, 4.17], [9.59, 7.1, 3.18], [6.75, 4.88, 0.13], [2.72, 9.84, 1.91], [5.89, 10.07, 3.46], [10.06, 6.92, 5.81], [7.79, 7.46, 6.54], [8.58, 4.2, 1.31], [0.52, 5.26, 7.61]], "P": [[9.74, 1.59, 9.28], [9.85, 8.79, 6.96], [3.05, 1.88, 1.3], [2.01, 9.77, 4.06], [8.32, 8.77, 2.08], [8.17, 6.49, 4.67]], "Si": [[2.89, 0.7, 7.36], [9.41, 2.22, 5.42], [6.36, 1.06, 5.34], [5.43, 4.49, 4.12], [4.08, 7.23, 1.57], [1.64, 5.71, 9.64]]}}, "density": {"method": "The volume that VASP's r²SCAN gave after the learned potential's quench.", "known_error": "Against 31 measured amorphous metals it was 3% high on average, and its root-mean-square error in a change was 9%.", "g_per_cm3": 8.36}}